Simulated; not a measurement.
{"fragment": "CH2C(O)CHC(O)O", "formula": "C4H3O3", "face": "Cu(111)", "about": "Part of a network of reactions for the thermal atomic layer deposition of Cu on itself. The slab was cut from the crystal at rev-vdW-DF2's lattice (a = 3.608 Å), and is 6.2 Å thick, with its lowest 50% of atoms held. In rev-vdW-DF2's tests of this slab with Cl, CO and an adatom, a finer k-mesh than the energies' moved an energy of adsorption by up to 0.02 eV (1.4%), a wider cell (where the site was the same) by 0.03 eV (2.2%), and more held layers by 0.04 eV (3.0%), where the percentages are of those energies' mean size.", "method": "Plane-wave PAW DFT. rev-vdW-DF2 made the structures and vibrations, from starts that learned potentials proposed, and r²SCAN+rVV10, optB88-vdW and RPBE are single points on those structures. optB88-vdW is close kin to rev-vdW-DF2, so their agreement shows little, and RPBE has no dispersion, so it binds large fragments too weakly. A star marks what is adsorbed. Each fragment is alone in its cell on a clean face, where a film that grows is crowded and rough. Energies are electronic, with no zero-point energy unless they say so. The slab is Cu64, with its lowest 32 atoms held, in a cell of 0.90 nm² by 22.5 Å, with a dipole correction. Its k-mesh is 2×2 shifted for structures and 4×4 shifted for energies, which are extrapolated from a Gaussian smearing of 0.2 eV. Each energy had a search for lower electronic states. rev-vdW-DF2's also tested for a magnet, and the other methods have spin only where it found one. Free molecules and solids were relaxed in rev-vdW-DF2 too, in cells and meshes of their own, and each method has one cutoff for them and the slab. Atoms count as bonded within 1.22 times the sum of their covalent radii plus 0.1 Å, and hollows of different stacking aren't told apart. Wavenumbers are with the slab held still, so by the reduced mass the stretch of a bond to one of its atoms is too low, by up to about half where that atom is much the lighter.", "search": "The learned potential PET-MAD relaxed 112 starts, which were made by docking it at random sites. It then tried 96 changes to the lowest. Another learned potential relaxed 144 more starts. DFT relaxed 5 of the proposed structures.", "known_errors": ["Against 9 binding energies of H, O and small molecules on Ru, Rh and Ir, derived from measurements, the mean absolute error was 0.33 eV (29% of the mean size) in rev-vdW-DF2, 0.49 (43%) in r²SCAN+rVV10, 0.33 (29%) in optB88-vdW and 0.29 (25%) in RPBE. In rev-vdW-DF2, all of them were too strong. RPBE's error is mostly that of NH₃ and two alkanes, which it binds too weakly or not at all. In rev-vdW-DF2, 7 differences between them of over 0.2 eV (0.61 on average) were 25% off, and 100% had the right sign. So rev-vdW-DF2 missed our pass mark (0.2 eV and 25%, with differences under 50% off and 85% right in sign). Trends between faces are barely tested. No measured case had a halogen, a precursor or a large ligand, or was on Mo or a compound.", "A random 75 early fragments were searched again, about three times as hard and from another seed. In rev-vdW-DF2 that found a state over 0.1 eV lower (3% of a mean formation energy) in 6 of them, by at most 0.8 eV. The larger ones among them had had about 50 to 65 starts on PET-MAD, where later ones have 112."], "first_starts_that_became_something_else_on_PET-MAD": {"cyclo[C(O)CH(C(O)2)CH2]*": 2, "cyclo[C(O)2CH2C(O)CH]*": 1}, "formation_energy_eV": {"reaction": "4 CH4(g) + 3 H2O(g) → CH2C(O)CHC(O)O* + 9.5 H2(g)", "rev-vdW-DF2": 6.0, "r²SCAN+rVV10": 6.06, "optB88-vdW": 5.8, "RPBE": 8.41, "range": "2.61 eV, 40% of their mean size (0.26 eV without RPBE)", "signs": "agree"}, "in_rev-vdW-DF2": {"bonded": "C to 1 Cu (×3); O to 1 Cu (×3)", "bonds_to_the_slab_Å": {"C1–Cu(s)": [2.15], "C4–Cu(s)": [2.2], "O5–Cu(s)": [2.07], "C6–Cu(s)": [2.16], "O9–Cu(s)": [2.0], "O10–Cu(s)": [2.04]}, "own_bonds_Å": {"C1–C4": 1.43, "C4–O5": 1.33, "C4–C6": 1.46, "C6–C8": 1.47, "C8–O9": 1.29, "C8–O10": 1.3}, "bader_charge_e": -1.46, "bader_charges_e": {"C1": -0.18, "C4": 0.58, "O5": -1.09, "C6": -0.16, "C8": 1.42, "O9": -1.13, "O10": -1.11}, "work_function_eV": {"clean": 5.02, "with_it": 5.18}, "d_band_centre_of_the_bonded_atoms_when_clean_eV": -2.44, "largest_move_of_a_slab_atom_Å": 0.15, "wavenumbers_cm-1": "70 75 106 220 247 258 272 281 302 372 432 556 639 679 692 734 750 870 881 972 987 1150 1229 1270 1329 1358 1394 3003 3058 3130", "poses_and_their_eV_above_it_on_the_structures_mesh": [["C to 1 Cu (×3); O to 1 Cu (×3)", 0.0], ["C to 1 Cu (×4); O to 1 Cu (×3)", 0.01], ["C to 1 Cu (×4); O to 1 Cu (×3)", 0.03], ["C to 1 Cu (×4); O to 2 Cu; O to 1 Cu (×2)", 0.06]], "structure_Å": "C1 0.00 0.00 2.05; H2 0.79 0.63 2.46; H3 0.05 -1.07 2.29; C4 -1.33 0.53 1.98; O5 -2.33 -0.32 1.74; C6 -1.68 1.94 2.04; H7 -2.69 2.16 2.40; C8 -0.72 3.06 2.03; O9 0.55 2.83 1.98; O10 -1.21 4.26 1.92; Cu(s) -0.40 0.44 -0.02; Cu(s) -3.22 0.43 0.04; Cu(s) -1.89 2.60 -0.01; Cu(s) 0.86 2.71 0.01; Cu(s) -0.57 4.95 0.11"}, "run_times": ["a search for a fragment's poses with the learned potential PET-MAD (74 atoms): 554 s on 16 vCPUs (Intel Xeon).", "relaxations with a learned potential, and not DFT (74 atoms): 22 s on one shared H100.", "rev-vdW-DF2 relaxation of a slab, 6 runs (64 to 74 atoms): 33 to 184 s each on 16 vCPUs (AMD EPYC, Intel Xeon).", "rev-vdW-DF2 single point on a slab, with a search for lower electronic states, 4 runs (64 to 74 atoms): 61 to 343 s each on 16 vCPUs (AMD EPYC, Intel Xeon).", "r²SCAN+rVV10 single point on a slab, with a search for lower electronic states, 2 runs (64 to 74 atoms): 156 to 167 s each on 16 vCPUs (AMD EPYC).", "optB88-vdW single point on a slab, with a search for lower electronic states, 2 runs (64 to 74 atoms): 51 to 68 s each on 16 vCPUs (AMD EPYC).", "RPBE single point on a slab, with a search for lower electronic states, 2 runs (64 to 74 atoms): 42 to 68 s each on 16 vCPUs (AMD EPYC).", "rev-vdW-DF2 force constants of an adsorbate by finite differences in the DFT code, 2 runs (74 atoms): 329 to 806 s each on 16 vCPUs (AMD EPYC, Intel Xeon)."]}